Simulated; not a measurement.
{"formula": "ZnTi2Sn2O7", "space_group": "C2/c", "property": "Mössbauer parameters", "of": {"nucleus": "119Sn"}, "method": {"name": "r²SCAN+rVV10", "program": "dft", "known_error": "In our tests its isomer shifts missed 27 measured ones by 0.12 mm/s on average, and its splittings were typically a quarter off, and too large for tin(II)."}, "notes": ["The parameters are for atoms at rest. Velocities are for the γ ray of 23.87 keV. The splitting has the sign of eQVzz, for the excited level's tabulated quadrupole moment Q of −132 mb (Stone, IAEA, INDC(NDS)-0833, 2021).", "The isomer shift is against CaSnO₃ or SnO₂, from the density at the nucleus by a straight line that is fitted to the measured shifts of 27 sites. How well it ranks similar crystals hasn't been tested.", "Spin–orbit coupling is left out, which can move the gradients at and beside Sn. In our tests it moved some heavy elements' by next to nothing, and Bi's in Bi₂Se₃ by over half.", "The remaining notes are on the crystal's structure and ground state.", "In a wide-gap oxide of Ti, V, Nb, Ta, Mo or W, the gap in r²SCAN+rVV10 is typically 0 to 15% below the measured edge of absorption, by our tests."], "structure": {"cell": {"a": 8.913, "b": 10.092, "c": 9.061, "beta": 112.84}, "sites": [["Zn", "4e", 0, 0.2312, 0.25], ["Ti", "8f", 0.1151, 0.2123, 0.6276], ["Sn", "8f", 0.2199, 0.5111, 0.4766], ["O", "4e", 0, 0.8331, 0.25], ["O", "8f", 0.0564, 0.1206, 0.4395], ["O", "8f", 0.1185, 0.3855, 0.5917], ["O", "8f", 0.18, 0.3565, 0.2856]], "relaxed_in": "r²SCAN+rVV10", "starting_structure": "a calculated one from the Alexandria database"}, "values": {"sites": {"Sn": {"isomer_shift_mm_per_s": 3.27, "quadrupole_splitting_mm_per_s": 2.22, "Vzz_1e21_V_per_m2": -26.2, "asymmetry": 0.37, "Vzz_axis": "at 31° to its shortest bond (to O)"}}}, "ground_state": {"method": "r²SCAN+rVV10", "program": "dft", "energy_above_hull_meV_per_atom": 161, "magnetic_order": "none"}, "notes_on_the_results": {"notes": ["By Löwdin's projections, Sn's valence shell holds 1.73 s and 1.35 p electrons, of which the p orbital along the axis of Vzz holds 0.62 electrons, and the two across it 0.36 each on average. These counts move charge from anions to cations, so they compare only between sites with like neighbours, and to about 0.03 electron. In our tests such counts followed large changes of a gradient, but not always those of about 10%. In a few test crystals an s electron was worth about +3.6 mm/s of shift, and a p electron −0.4."]}, "run_times": {"this_property": ["r²SCAN+rVV10 single point with electric field gradients (24 atoms, 96 k-points): 22 s on 16 vCPUs (AMD EPYC).", "r²SCAN+rVV10 single point (24 atoms, 96 k-points): 20 s on 16 vCPUs (AMD EPYC).", "Together these used 11 vCPU-minutes."]}}